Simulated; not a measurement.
{"formula": "Sc5MgIn2", "space_group": "Amm2", "property": "relaxed structure and formation energy", "method": {"name": "r²SCAN", "program": "dft", "known_error": "On alloys and other crystals with few anions or none in our tests, it missed measured formation enthalpies by 0.05 eV per atom and volumes by 1.5% on average. Its competing phases and elements may have used any of our builds. Put on one zero, their energies agreed within 0.13 meV per atom in nine of ten, but about one magnetic run in fifty ended in another state."}, "notes": ["A learned potential took the relaxation's first steps, and DFT finished it. No distortion of lower symmetry was looked for, except any that an order of spins or orbitals brings, so the crystal may be unstable against one.", "The hull is built from a list of measured and predicted phases of these elements, in the same method. Most of those were relaxed by a learned potential and then loosely by DFT, which in a few left the potential's cell as it was.", "In our tests the cohesive energies of 22 transition metals missed by 0.4 eV per atom on average, and a compound carries its elements' errors in proportion.", "The states at the Fermi level are averaged over about 0.1 eV.", "A label such as Sc1 counts that element's sites, in the structure's order.", "The formation energy is relative to hcp Sc (ferromagnetic in r²SCAN, unlike the real metal; the moments lower that metal by about 40 meV per Sc atom), hcp Mg and tetragonal In.", "Our list of phases has no other structure of this formula, so none was compared.", "r²SCAN can give a metal moments that are too large, or that the real one lacks, and can choose the wrong order."], "caution": "Some of these results are doubtful; see the notes after them.", "values": {"formation_energy_eV_per_atom": -0.342, "energy_above_hull_meV_per_atom": 29, "cohesive_energy_eV_per_atom": 3.67, "band_gap_eV": 0.0, "states_at_fermi_level_per_eV_per_atom": 0.75, "unenhanced_sommerfeld_coefficient_mJ_per_K2_per_mol_of_atoms": 1.77, "density_g_per_cm3": 4.34, "volume_Å3_per_atom": 22.9, "magnetic_order": "ferromagnetic", "kind_of_order_is_decided_in_this_method": false, "net_moment_μB_per_formula_unit": 2.57, "dimensions_of_bonding": 3, "is_polar": true, "nearest_neighbours_Å": {"Sc–In": 3.1, "Sc–Mg": 3.13, "Sc–Sc": 3.13}, "neighbours": {"Sc1": "8 Sc (2 at 3.13, 4 at 3.16 and 2 at 3.19 Å) and 4 In (2 at 3.21 and 2 at 3.27 Å) [anticuboctahedron]", "Sc2": "6 Sc at 3.13 to 3.36 Å, 4 In (2 at 3.14, 1 at 3.15 and 1 at 3.17 Å) and 2 Mg at 3.16 Å [anticuboctahedron]", "Sc3": "4 In (1 at 3.10, 2 at 3.15 and 1 at 3.22 Å), 2 Mg at 3.13 and 3.19 Å and 6 Sc at 3.16 to 3.30 Å [anticuboctahedron]", "Mg": "8 Sc (2 at 3.13, 4 at 3.16 and 2 at 3.19 Å) and 4 In (2 at 3.27 and 2 at 3.28 Å) [anticuboctahedron]", "In1": "10 Sc (6 at 3.15, 2 at 3.17 and 2 at 3.27 Å) and 2 Mg at 3.28 Å [anticuboctahedron]", "In2": "10 Sc at 3.10 to 3.22 Å and 2 Mg at 3.27 Å [anticuboctahedron]"}, "lowest_mixture_of_other_formulas": [{"formula": "Sc2In", "space_group": "P6_3/mmc", "share_of_atoms": 0.5, "formation_energy_eV_per_atom": -0.477, "structure_is_from": "the Materials Project"}, {"formula": "Sc3In", "space_group": "P6_3/mmc", "share_of_atoms": 0.333, "formation_energy_eV_per_atom": -0.382, "structure_is_from": "the Materials Project"}, {"formula": "ScMg3", "space_group": "P6_3/mmc", "share_of_atoms": 0.167, "formation_energy_eV_per_atom": -0.033, "structure_is_from": "the Materials Project"}], "energy_above_that_mixture_meV_per_atom": 29}, "structure": {"cell": {"a": 5.188, "b": 6.531, "c": 10.815}, "sites": [["Sc", "2a", 0, 0, 0], ["Sc", "4d", 0, 0.2425, 0.2497], ["Sc", "4e", 0.5, 0.2475, 0.4332], ["Mg", "2b", 0.5, 0, 0.6878], ["In", "2a", 0, 0, 0.5018], ["In", "2b", 0.5, 0, 0.1755]], "relaxed_in": "r²SCAN", "before_relaxation": {"source": "a calculated one from the Open Quantum Materials Database", "space_group": "Amm2", "cell": {"a": 5.167, "b": 6.477, "c": 10.892}, "sites": [["Sc", "2a", 0, 0, 0], ["Sc", "4d", 0, 0.2447, 0.2505], ["Sc", "4e", 0.5, 0.2487, 0.4287], ["Mg", "2b", 0.5, 0, 0.6828], ["In", "2a", 0, 0, 0.501], ["In", "2b", 0.5, 0, 0.1725]]}}, "notes_on_the_results": {"notes": ["Another state ties with parallel spins, which are shown by convention.", "The relaxed crystal is itself among the listed phases, one from OQMD.", "The magnetic order is undecided, since the lowest states are too close to rank with confidence."]}, "run_times": {"relaxation_and_ground_state": ["The learned potential PET-MAD, first guess at the structure, which DFT may not use (8 atoms): 16 s on 4 vCPUs (AMD EPYC).", "r²SCAN single point, 20 runs: from 15 s (8 atoms, 192 k-points, light settings) to 1.9 min (8 atoms, 512 k-points, spin-polarised) on 4 vCPUs, summing to 19 min.", "r²SCAN single point, 4 runs (16 atoms, 96 k-points, spin-polarised, light settings): 10 to 15 s each on 16 vCPUs, summing to 51 s.", "r²SCAN relaxation, 3 runs (spin-polarised): from 15 s (8 atoms, 216 k-points, 5 steps) to 47 s (16 atoms, 256 k-points, 2 steps) on 16 vCPUs (AMD EPYC), summing to 1.7 min.", "r²SCAN relaxation (16 atoms, 108 k-points, spin-polarised, 4 steps): 5 s on one H100 GPU.", "r²SCAN relaxation (16 atoms, 108 k-points, spin-polarised, 4 steps): 89 s on 4 vCPUs (AMD EPYC 9R45).", "r²SCAN single point with band energies (8 atoms, 512 k-points, bands at 211 k-points, spin-polarised): 2.4 min on 4 vCPUs (Intel Xeon 6975P-C).", "Together these used 2.2 vCPU-hours and 5 s of an H100."]}}